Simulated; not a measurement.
{"formula": "Cu2AlBS4", "space_group": "I-4", "property": "electric field gradients and quadrupole couplings", "method": {"name": "r²SCAN", "program": "dft", "known_error": "In our tests on 74 crystals, 83 quadrupole couplings of various elements lay typically 10% from the measured ones, and within 25% four times in five, though small ones can be far off."}, "notes": ["The gradients are for atoms at rest. Vzz is the tensor's principal value of largest size. A coupling is the size of eQVzz/h, for the isotope's tabulated quadrupole moment Q (Stone, IAEA, INDC(NDS)-0833, 2021). A site's number counts its element's sites in the structure's order.", "The remaining notes are on the crystal's structure and ground state.", "r²SCAN puts Cu's and Ag's filled d levels too high, so such a compound's gap is typically 0.6 to 1.1 eV too narrow, and can close."], "structure": {"cell": {"a": 5.122, "c": 9.849}, "sites": [["Cu", "2a", 0, 0, 0], ["Cu", "2c", 0, 0.5, 0.25], ["Al", "2b", 0, 0, 0.5], ["B", "2d", 0, 0.5, 0.75], ["S", "8g", 0.2191, 0.2794, 0.6362]], "relaxed_in": "r²SCAN", "starting_structure": "a calculated one, made by putting other elements into a structure from the Materials Project or the Crystallography Open Database and relaxing it with the learned potential PET-OMat"}, "values": {"sites": {"Cu1": {"Vzz_1e21_V_per_m2": -0.16, "asymmetry": 0.0, "Vzz_axis": "along c", "isotope": "63Cu", "quadrupole_coupling_size_MHz": 0.852, "highest_NQR_line_MHz": 0.426}, "Cu2": {"Vzz_1e21_V_per_m2": 3.9, "asymmetry": 0.0, "Vzz_axis": "along c", "isotope": "63Cu", "quadrupole_coupling_size_MHz": 20.8, "highest_NQR_line_MHz": 10.4}, "Al": {"Vzz_1e21_V_per_m2": -0.65, "asymmetry": 0.0, "isotope": "27Al", "quadrupole_coupling_size_MHz": 2.29, "highest_NQR_line_MHz": 0.687}, "B": {"Vzz_1e21_V_per_m2": -0.021, "asymmetry": 0.0, "isotope": "11B", "quadrupole_coupling_size_MHz": 0.021, "highest_NQR_line_MHz": 0.011}, "S": {"Vzz_1e21_V_per_m2": 9.27, "asymmetry": 0.51, "isotope": "33S", "quadrupole_coupling_size_MHz": 15.6, "highest_NQR_line_MHz": 8.1}}}, "ground_state": {"method": "r²SCAN", "program": "dft", "energy_above_hull_meV_per_atom": 12, "magnetic_order": "none"}, "notes_on_the_results": {"notes": ["By Löwdin's projections, Cu1's d orbitals hold 9.81 electrons, and dxy + dx²−y² − (dxz + dyz)/2 − dz² is +0.01, with z along the axis of Vzz; Cu2's d orbitals hold 9.82 electrons, and dxy + dx²−y² − (dxz + dyz)/2 − dz² is −0.01, with z along the axis of Vzz. These counts move charge from anions to cations, so they compare only between sites with like neighbours, and to about 0.03 electron. A positive imbalance makes Vzz more positive, but uneven p orbitals, which aren't counted, often outweigh it."]}, "run_times": {"this_property": ["r²SCAN single point with electric field gradients (8 atoms, 300 k-points): 6 s on 4 vCPUs (AMD EPYC).", "r²SCAN single point (8 atoms, 300 k-points): 8 s on 4 vCPUs (AMD EPYC).", "Together these used 56 vCPU-seconds."]}}